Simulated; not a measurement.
{"formula": "SrYAg10", "space_group": "Pmmm", "property": "optical response and colour of a metal", "method": {"name": "r²SCAN", "program": "dft", "known_error": "In our tests on 21 metals, its reflectance near 633 nm missed the measured one by 4 percentage points in the median, but by 19 to 28 in copper, TiN and AuAl₂, and in an earlier test by 38 in VN."}, "notes": ["The spectrum is that of independent particles, without local fields or spin–orbit coupling. The free electrons' damping isn't calculated, but taken as 0.1 eV. The transitions between bands are smeared by 0.1 eV, and their lifetimes, which would smooth peaks and dips, are left out.", "A reflectance is a flat surface's at normal incidence, and the colour is that of its mirror reflection in daylight. They and ε are means over polarisations. The film is free-standing and has that mean ε, and the sunlight is AM1.5G. The sphere is far smaller than the wavelength, and a value for a range is a mean over photon energy.", "r²SCAN puts the filled d bands of Ag too high, so any transitions from them begin too low, in a true metal by some tenths of an eV.", "The lowest plasmon is taken as the first energy at which ε₁ rises through zero with an ε₂ under 2, or under 5 if that zero is sharp. The strongest peak of energy loss can lie far higher."], "values": {"unscreened_plasma_energy_of_free_electrons_eV": 5.27, "least_unscreened_plasma_energy_over_polarisations_eV": 4.12, "polarisation_of_plasmon_and_onset": "along a", "lowest_plasmon_eV": 7.73, "interband_onset_eV": null, "reflectance_percent": {"450 nm": 60, "550 nm": 76, "633 nm": 80, "650 nm": 80}, "permittivity_at_633_nm": {"ε1": -13, "ε2": 7.0}, "interband_ε2": {"0.5 eV": 71, "0.75 eV": 42, "1 eV": 25, "1.25 eV": 19, "1.5 eV": 13, "2 eV": 6.3, "3 eV": 3.3, "5 eV": 4.6}, "plasmonic_quality_−ε1/ε2_at_633_nm": 1.9, "colour_CIELAB": {"L*": 90, "a*": -2, "b*": 13, "C*": 13}, "sunlight_absorbed_by_an_opaque_piece_percent": 23, "daylight_through_a_10_nm_film_percent": 49, "width_of_hyperbolic_range_eV": 0.0, "absorption_of_a_small_sphere_in_water_um2_per_um3": {"400 to 700 nm": 45, "700 to 1350 nm": 3.0}, "mean_interband_ε2_from_800_to_2500_nm": 31}, "structure": {"cell": {"a": 4.633, "b": 5.601, "c": 9.68}, "sites": [["Sr", "1a", 0, 0, 0], ["Y", "1g", 0, 0.5, 0.5], ["Ag", "1d", 0.5, 0, 0.5], ["Ag", "1f", 0.5, 0.5, 0], ["Ag", "2q", 0, 0, 0.3398], ["Ag", "2r", 0, 0.5, 0.176], ["Ag", "4v", 0.5, 0.2539, 0.2562]], "relaxed_in": "r²SCAN", "starting_structure": "a guess, made by putting other elements into a known structure and scaling its cell"}, "ground_state": {"method": "r²SCAN", "program": "dft", "energy_above_hull_meV_per_atom": 47, "magnetic_order": "none"}, "notes_on_the_results": {"notes": ["The free electrons' plasma energy is 5.27 eV (6.8 along a, 4.1 along b and 4.5 along c). The plasmon is given for light polarised along a, where the crystal conducts best. With the transitions between bands, the lowest plasmon lies at 7.73 eV, where that polarisation's ε₁ rises through zero and ε₂, with the free electrons' part, is 1.3. By axis, the lowest plasmons are: 7.73 eV along a, none under 8 eV (a zero at 3.57 eV is too damped) along b and none under 8 eV (a zero at 3.43 eV is too damped) along c.", "Up to 8 eV, the mean ε₂ of the transitions between bands has a local peak of 4.9 at 4.4 eV. For light polarised along a, the ε₂ of the transitions between bands is already over 1 at 0.3 eV, the lowest energy that is looked at, so no onset is given. A clear window, in which it stays under 1 just above the plasmon, is looked for only where the plasmon lies under 5 eV.", "At 633 nm, by axis, ε is −14 + 3.3i along a, −12 + 8.2i along b and −14 + 9.5i along c. Depending on the polarisation, it reflects 89% along a, 75% along b and 76% along c, a contrast of 14 points.", "Between 0.5 and 5 eV, a small sphere of it in water absorbs with its most prominent peak at 2.95 eV, where its cross-section for each volume is 90 μm² per μm³ and ε is −2.9 + 2.7i for the polarisation that absorbs most. The sphere's plasmon needs ε₁ near −3.5 and a small ε₂.", "From 3.44 eV to 4.01 eV, ε₁ is negative for one polarisation and positive for another, and that is the widest of several such stretches. But to count as hyperbolic it has to be larger in size than ε₂ in both, and no such range is 0.05 eV wide. Within that stretch it comes nearest at 3.72 eV, where ε is −1.4 + 4.3i along a, 0.29 + 5.3i along b and 0.42 + 5.0i along c."]}, "run_times": {"this_property": ["r²SCAN single point with independent-particle optics (12 atoms, 252 k-points, 126-point k-mesh for the optics, 190 bands, k·p interpolation between the k-points): 4.1 min on 4 vCPUs (Intel Xeon)."]}}